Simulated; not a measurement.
{"material": "monolayer ZrS₃ on Ir(111)", "family": "contacts to monolayer semiconductors", "design": {"channel": "ZrS3", "contact": "Ir", "face": null}, "system": "monolayer ZrS₃ on Ir(111)", "channel": "ZrS₃", "contact": "Ir", "contact_structure": "fcc", "contact_face": "(111)", "method": "One unstrained sheet on a slab of the contact, relaxed in r²SCAN+rVV10 by our DFT code, with 0.1 eV of Gaussian smearing, from a structure that the learned potential PET-MAD had chosen and relaxed. The free sheet's HSE06 band edges, with spin–orbit shifts from r²SCAN in VASP, are placed by the electrostatic potential at the sheet's innermost atoms. The values are the cells' weighted mean.", "check_against_measurements": {"summary": "Against published spectra of 18 monolayers on clean conductors (such as those of Bruix et al.), hole barriers were 0.20 eV off (root mean square, and 0.64 at worst), and the change from one channel to another 0.13 eV off, while three monolayer transistors' electron barriers (Xing et al. and Liu et al.) were 0.16 to 0.63 eV under the calculated ones. The change from one contact to another is much less sure: in those spectra it was 0.23 eV off, no better than predicting no change (0.20), and in devices, mostly of thicker flakes that were calculated as one sheet, it was 0.34 eV off against 0.42, a gain that rests on one laboratory's series, with only 5 of 14 large calculated changes measured at half their size or more. One more measured contact gave no result, as its relaxation didn't settle. A later comparison, with one spectrum each of MoSSe, WSSe, PtTe₂, phosphorene, arsenene and PbI₂ (such as that of Sakano et al.), was worse: their hole barriers were 0.38 eV off (0.73 for phosphorene), and a change of channel 0.41 eV, against 0.73 for predicting none. Beyond those, only the dichalcogenides of Mo and W, PtSe₂, InSe and GaSe were compared. The other properties, the metallic compounds and most of the other contacts weren't.", "properties": {"electron barrier": {"bar": "missed, with an error of 0.23 eV in a change of contact in spectra, against 0.20 for predicting no change, though it met the bar in devices and, over all the spectra, for a change of channel", "least_change_taken_as_resolved": "0.45 eV"}, "hole barrier": {"bar": "missed, with an error of 0.23 eV in a change of contact in spectra, against 0.20 for predicting no change, though it met the bar in devices and, over all the spectra, for a change of channel", "least_change_taken_as_resolved": "0.45 eV"}}, "failed": {"a barrier's change between two contacts, against spectra": "an error in a change of 0.23 eV, against a bar of 0.40 and 0.20 for predicting no change, though it beat that against devices"}}, "limits": "This is an ideal, clean and static contact to an undoped sheet, unlike a metal that is evaporated straight onto one. The free sheet's edges are moved rigidly, which leaves out the contact's screening of the gap and the mixing of their states. Barriers read from transistors can be far lower. Only pure Fe, Co and Ni have spin, and no charge density wave is looked for, though a contact's free top layer can relax into one. The sheet can shift one thin slab's work function by up to about 0.3 eV.", "caution": "Some of these results are doubtful; see the notes after them.", "definitions": "The electron barrier is the sheet's conduction edge less the Fermi level, and the hole barrier the Fermi level less its valence edge. The spacing is between the two facing planes of atoms. The work of separation parts the two without letting either relax.", "free_sheet": {"structure": "ZrSe₃ type", "lattice_A": [3.635, 5.155], "ionisation_energy_eV": 6.634, "electron_affinity_eV": 4.61}, "values": {"electron_barrier_eV": 0.287, "hole_barrier_eV": 1.737, "work_function_of_slab_underside_eV": 5.628, "vacuum_level_change_on_adding_sheet_eV": -0.685, "rigid_work_of_separation_J_per_m2": 2.279, "spacing_between_outer_planes_A": 2.237}, "cells": [{"contact_thickness": "4 planes", "contact_strains": [0.019, -0.0368], "area_A2": 112.42, "weight": 0.5, "values": {"electron_barrier_eV": 0.321, "hole_barrier_eV": 1.703, "work_function_of_slab_underside_eV": 5.613, "vacuum_level_change_on_adding_sheet_eV": -0.632, "rigid_work_of_separation_J_per_m2": 2.082, "spacing_between_outer_planes_A": 2.26}, "largest_force_eV_per_A": 0.037, "structure_from_learned_potential": {"cell_A": [[-7.269, 0.0, 0.0], [-3.635, -15.464, 0.0], [0.0, 0.0, 28.955]], "symbols": ["Zr", "Zr", "S", "S", "S", "S", "S", "S", "Zr", "Zr", "S", "S", "S", "S", "S", "S", "Zr", "Zr", "S", "S", "S", "S", "S", "S", "Zr", "Zr", "S", "S", "S", "S", "S", "S", "Zr", "Zr", "S", "S", "S", "S", "S", "S", "Zr", "Zr", "S", "S", "S", "S", "S", "S", "Ir", "Ir", "Ir", "Ir", "Ir", "Ir", "Ir", "Ir", "Ir", "Ir", "Ir", "Ir", "Ir", "Ir", "Ir", "Ir", "Ir", "Ir", "Ir", "Ir", "Ir", "Ir", "Ir", "Ir", "Ir", "Ir", "Ir", "Ir", "Ir", "Ir", "Ir", "Ir", "Ir", "Ir", "Ir", "Ir", "Ir", "Ir", "Ir", "Ir", "Ir", "Ir", "Ir", "Ir", "Ir", "Ir", "Ir", "Ir", "Ir", "Ir", "Ir", "Ir", "Ir", "Ir", "Ir", "Ir", "Ir", "Ir", "Ir", "Ir", "Ir", "Ir", "Ir", "Ir", "Ir", "Ir", "Ir", "Ir", "Ir", "Ir", "Ir", "Ir"], "positions_A": [[-14.587, -21.754, 20.373], [-12.862, -19.181, 17.689], [-14.717, -20.4, 16.221], [-12.782, -20.724, 21.934], [-14.598, -18.319, 15.891], [-12.783, -17.535, 21.815], [-14.713, -19.165, 19.446], [-12.824, -16.596, 18.364], [-14.601, -16.541, 20.239], [-12.724, -13.88, 17.156], [-14.512, -15.282, 15.715], [-12.778, -15.464, 21.764], [-14.529, -12.28, 15.91], [-12.665, -12.494, 21.751], [-14.484, -13.974, 19.135], [-12.655, -11.368, 18.318], [-10.956, -21.76, 20.382], [-9.274, -19.177, 17.548], [-11.261, -20.269, 15.98], [-9.142, -20.749, 21.955], [-11.163, -18.089, 15.987], [-9.171, -17.51, 21.827], [-10.988, -19.158, 19.451], [-9.123, -16.616, 18.344], [-10.971, -16.527, 20.209], [-9.018, -13.994, 17.3], [-10.919, -15.352, 15.991], [-9.161, -15.441, 21.738], [-10.691, -12.638, 15.892], [-9.028, -12.496, 21.759], [-10.91, -13.984, 19.115], [-9.02, -11.385, 18.375], [-10.848, -11.441, 20.208], [-9.031, -8.824, 17.4], [-10.566, -10.443, 15.843], [-9.034, -10.427, 21.792], [-10.97, -7.816, 15.773], [-9.136, -7.334, 21.938], [-10.829, -8.851, 19.308], [-9.135, -6.286, 18.497], [-7.216, -11.431, 20.214], [-5.411, -8.802, 17.538], [-7.134, -9.896, 15.939], [-5.392, -10.423, 21.782], [-7.076, -7.472, 16.026], [-5.497, -7.358, 21.916], [-7.266, -8.828, 19.332], [-5.509, -6.261, 18.516], [-5.256, -1.761, 13.524], [-2.573, -0.875, 13.578], [0.033, 0.004, 13.686], [-5.806, -4.393, 13.526], [-3.219, -3.448, 13.597], [-0.529, -2.578, 13.639], [-6.516, -6.971, 13.747], [-3.786, -5.97, 14.23], [-1.144, -5.143, 13.707], [-7.117, -9.53, 13.626], [-4.419, -8.543, 13.583], [-1.807, -7.728, 13.539], [-7.657, -12.104, 13.632], [-5.048, -11.163, 13.519], [-2.451, -10.325, 13.646], [-8.254, -14.657, 13.637], [-5.611, -13.76, 13.535], [-3.023, -12.899, 13.626], [-5.721, -0.286, 11.381], [-6.731, -14.892, 11.381], [-4.106, -14.032, 11.381], [-6.327, -2.864, 11.381], [-3.702, -2.005, 11.381], [-1.077, -1.146, 11.381], [-6.933, -5.441, 11.381], [-4.308, -4.582, 11.381], [-1.683, -3.723, 11.381], [-7.538, -8.019, 11.381], [-4.914, -7.159, 11.381], [-2.288, -6.3, 11.381], [-8.144, -10.596, 11.381], [-5.519, -9.737, 11.381], [-2.894, -8.878, 11.381], [-8.75, -13.173, 11.381], [-6.125, -12.314, 11.381], [-3.5, -11.455, 11.381], [-9.827, -14.319, 9.186], [-7.202, -13.46, 9.186], [-4.577, -12.601, 9.186], [-6.798, -1.432, 9.186], [-4.173, -0.573, 9.186], [-5.183, -15.178, 9.186], [-7.404, -4.009, 9.186], [-4.779, -3.15, 9.186], [-2.154, -2.291, 9.186], [-8.01, -6.587, 9.186], [-5.385, -5.728, 9.186], [-2.76, -4.868, 9.186], [-8.616, -9.164, 9.186], [-5.99, -8.305, 9.186], [-3.365, -7.446, 9.186], [-9.221, -11.742, 9.186], [-6.596, -10.882, 9.186], [-3.971, -10.023, 9.186], [-3.029, -12.887, 7.0], [-7.673, -12.028, 7.0], [-5.048, -11.169, 7.0], [0.0, 0.0, 7.0], [-8.279, -14.605, 7.0], [-5.654, -13.746, 7.0], [-0.606, -2.577, 7.0], [-5.25, -1.718, 7.0], [-2.625, -0.859, 7.0], [-1.212, -5.155, 7.0], [-5.856, -4.296, 7.0], [-3.231, -3.436, 7.0], [-1.817, -7.732, 7.0], [-6.462, -6.873, 7.0], [-3.837, -6.014, 7.0], [-2.423, -10.31, 7.0], [-7.067, -9.45, 7.0], [-4.442, -8.591, 7.0]]}, "structure_after_dft": {"cell_A": [[-7.269, 0.0, 0.0], [-3.635, -15.464, 0.0], [0.0, 0.0, 28.955]], "symbols": ["Zr", "Zr", "S", "S", "S", "S", "S", "S", "Zr", "Zr", "S", "S", "S", "S", "S", "S", "Zr", "Zr", "S", "S", "S", "S", "S", "S", "Zr", "Zr", "S", "S", "S", "S", "S", "S", "Zr", "Zr", "S", "S", "S", "S", "S", "S", "Zr", "Zr", "S", "S", "S", "S", "S", "S", "Ir", "Ir", "Ir", "Ir", "Ir", "Ir", "Ir", "Ir", "Ir", "Ir", "Ir", "Ir", "Ir", "Ir", "Ir", "Ir", "Ir", "Ir", "Ir", "Ir", "Ir", "Ir", "Ir", "Ir", "Ir", "Ir", "Ir", "Ir", "Ir", "Ir", "Ir", "Ir", "Ir", "Ir", "Ir", "Ir", "Ir", "Ir", "Ir", "Ir", "Ir", "Ir", "Ir", "Ir", "Ir", "Ir", "Ir", "Ir", "Ir", "Ir", "Ir", "Ir", "Ir", "Ir", "Ir", "Ir", "Ir", "Ir", "Ir", "Ir", "Ir", "Ir", "Ir", "Ir", "Ir", "Ir", "Ir", "Ir", "Ir", "Ir", "Ir", "Ir"], "positions_A": [[-14.42, -21.863, 20.273], [-12.71, -19.326, 17.625], [-14.592, -20.624, 16.054], [-12.598, -20.833, 21.829], [-14.471, -18.468, 15.9], [-12.644, -17.681, 21.697], [-14.59, -19.294, 19.349], [-12.7, -16.699, 18.288], [-14.472, -16.671, 20.137], [-12.607, -13.981, 17.114], [-14.397, -15.406, 15.687], [-12.653, -15.61, 21.687], [-14.419, -12.401, 15.875], [-12.487, -12.617, 21.67], [-14.357, -14.089, 19.095], [-12.49, -11.485, 18.256], [-10.772, -21.879, 20.271], [-9.141, -19.335, 17.405], [-11.122, -20.403, 15.91], [-8.966, -20.849, 21.854], [-11.082, -18.124, 15.983], [-9.038, -17.632, 21.739], [-10.826, -19.28, 19.367], [-8.99, -16.74, 18.253], [-10.837, -16.655, 20.1], [-8.882, -14.115, 17.218], [-10.818, -15.48, 15.989], [-9.039, -15.563, 21.634], [-10.585, -12.696, 15.925], [-8.846, -12.587, 21.708], [-10.76, -14.097, 19.066], [-8.844, -11.507, 18.321], [-10.676, -11.556, 20.135], [-8.845, -8.931, 17.406], [-10.441, -10.424, 15.916], [-8.855, -10.513, 21.698], [-10.603, -7.794, 15.75], [-8.961, -7.444, 21.836], [-10.678, -8.969, 19.266], [-8.966, -6.411, 18.42], [-7.04, -11.537, 20.138], [-5.124, -8.932, 17.321], [-7.002, -10.01, 15.948], [-5.212, -10.542, 21.72], [-6.889, -7.497, 16.0], [-5.327, -7.46, 21.83], [-7.003, -8.946, 19.24], [-5.326, -6.394, 18.42], [-5.259, -1.755, 13.56], [-2.58, -0.851, 13.632], [0.039, -0.01, 13.687], [-5.845, -4.332, 13.584], [-3.206, -3.394, 13.61], [-0.558, -2.574, 13.67], [-6.491, -6.971, 13.715], [-3.809, -5.933, 13.751], [-1.152, -5.163, 13.684], [-7.081, -9.537, 13.663], [-4.42, -8.588, 13.668], [-1.825, -7.752, 13.628], [-7.654, -12.101, 13.628], [-5.039, -11.189, 13.557], [-2.442, -10.345, 13.679], [-8.266, -14.664, 13.711], [-5.598, -13.748, 13.62], [-3.026, -12.91, 13.673], [-5.721, -0.286, 11.441], [-6.731, -14.892, 11.441], [-4.106, -14.032, 11.441], [-6.327, -2.864, 11.441], [-3.702, -2.005, 11.441], [-1.077, -1.146, 11.441], [-6.933, -5.441, 11.441], [-4.308, -4.582, 11.441], [-1.683, -3.723, 11.441], [-7.538, -8.019, 11.441], [-4.914, -7.159, 11.441], [-2.288, -6.3, 11.441], [-8.144, -10.596, 11.441], [-5.519, -9.737, 11.441], [-2.894, -8.878, 11.441], [-8.75, -13.173, 11.441], [-6.125, -12.314, 11.441], [-3.5, -11.455, 11.441], [-9.827, -14.319, 9.241], [-7.202, -13.46, 9.241], [-4.577, -12.601, 9.241], [-6.798, -1.432, 9.241], [-4.173, -0.573, 9.241], [-5.183, -15.178, 9.241], [-7.404, -4.009, 9.241], [-4.779, -3.15, 9.241], [-2.154, -2.291, 9.241], [-8.01, -6.587, 9.241], [-5.385, -5.728, 9.241], [-2.76, -4.868, 9.241], [-8.616, -9.164, 9.241], [-5.99, -8.305, 9.241], [-3.365, -7.446, 9.241], [-9.221, -11.742, 9.241], [-6.596, -10.882, 9.241], [-3.971, -10.023, 9.241], [-3.029, -12.887, 7.056], [-7.673, -12.028, 7.056], [-5.048, -11.169, 7.056], [0.0, 0.0, 7.056], [-8.279, -14.605, 7.056], [-5.654, -13.746, 7.056], [-0.606, -2.577, 7.056], [-5.25, -1.718, 7.056], [-2.625, -0.859, 7.056], [-1.212, -5.155, 7.056], [-5.856, -4.296, 7.056], [-3.231, -3.436, 7.056], [-1.817, -7.732, 7.056], [-6.462, -6.873, 7.056], [-3.837, -6.014, 7.056], [-2.423, -10.31, 7.056], [-7.067, -9.45, 7.056], [-4.442, -8.591, 7.056]]}}, {"contact_thickness": "5 planes", "contact_strains": [0.019, -0.0368], "area_A2": 112.42, "weight": 0.5, "values": {"electron_barrier_eV": 0.254, "hole_barrier_eV": 1.77, "work_function_of_slab_underside_eV": 5.642, "vacuum_level_change_on_adding_sheet_eV": -0.737, "rigid_work_of_separation_J_per_m2": 2.476, "spacing_between_outer_planes_A": 2.213}, "largest_force_eV_per_A": 0.032, "structure_from_learned_potential": {"cell_A": [[-7.269, 0.0, 0.0], [-3.635, -15.464, 0.0], [0.0, 0.0, 31.196]], "symbols": ["Zr", "Zr", "S", "S", "S", "S", "S", "S", "Zr", "Zr", "S", "S", "S", "S", "S", "S", "Zr", "Zr", "S", "S", "S", "S", "S", "S", "Zr", "Zr", "S", "S", "S", "S", "S", "S", "Zr", "Zr", "S", "S", "S", "S", "S", "S", "Zr", "Zr", "S", "S", "S", "S", "S", "S", "Ir", "Ir", "Ir", "Ir", "Ir", "Ir", "Ir", "Ir", "Ir", "Ir", "Ir", "Ir", "Ir", "Ir", "Ir", "Ir", "Ir", "Ir", "Ir", "Ir", "Ir", "Ir", "Ir", "Ir", "Ir", "Ir", "Ir", "Ir", "Ir", "Ir", "Ir", "Ir", "Ir", "Ir", "Ir", "Ir", "Ir", "Ir", "Ir", "Ir", "Ir", "Ir", "Ir", "Ir", "Ir", "Ir", "Ir", "Ir", "Ir", "Ir", "Ir", "Ir", "Ir", "Ir", "Ir", "Ir", "Ir", "Ir", "Ir", "Ir", "Ir", "Ir", "Ir", "Ir", "Ir", "Ir", "Ir", "Ir", "Ir", "Ir", "Ir", "Ir", "Ir", "Ir", "Ir", "Ir", "Ir", "Ir", "Ir", "Ir", "Ir", "Ir", "Ir", "Ir", "Ir", "Ir", "Ir", "Ir", "Ir", "Ir"], "positions_A": [[-14.582, -21.754, 22.617], [-12.857, -19.184, 19.928], [-14.713, -20.409, 18.463], [-12.777, -20.722, 24.175], [-14.591, -18.329, 18.127], [-12.773, -17.537, 24.044], [-14.709, -19.169, 21.682], [-12.817, -16.601, 20.594], [-14.593, -16.545, 22.469], [-12.72, -13.886, 19.381], [-14.489, -15.318, 17.932], [-12.768, -15.467, 23.992], [-14.529, -12.301, 18.157], [-12.653, -12.501, 23.984], [-14.476, -13.979, 21.362], [-12.645, -11.367, 20.554], [-10.951, -21.761, 22.625], [-9.269, -19.181, 19.782], [-11.268, -20.271, 18.212], [-9.138, -20.748, 24.196], [-11.158, -18.089, 18.223], [-9.163, -17.514, 24.057], [-10.98, -19.162, 21.685], [-9.113, -16.622, 20.571], [-10.962, -16.53, 22.437], [-9.003, -14.002, 19.516], [-10.912, -15.365, 18.225], [-9.152, -15.445, 23.967], [-10.684, -12.637, 18.128], [-9.016, -12.502, 23.993], [-10.896, -13.985, 21.338], [-9.007, -11.382, 20.612], [-10.836, -11.446, 22.443], [-9.027, -8.821, 19.655], [-10.552, -10.439, 18.084], [-9.022, -10.433, 24.031], [-10.958, -7.821, 18.008], [-9.131, -7.333, 24.182], [-10.819, -8.853, 21.56], [-9.129, -6.289, 20.739], [-7.205, -11.434, 22.45], [-5.393, -8.801, 19.788], [-7.126, -9.841, 18.172], [-5.379, -10.43, 24.021], [-7.057, -7.49, 18.264], [-5.492, -7.357, 24.162], [-7.254, -8.828, 21.578], [-5.503, -6.264, 20.757], [-5.258, -1.76, 15.761], [-2.574, -0.874, 15.821], [0.033, 0.005, 15.926], [-5.807, -4.392, 15.763], [-3.22, -3.448, 15.837], [-0.531, -2.577, 15.88], [-6.513, -6.969, 15.995], [-3.79, -5.969, 16.466], [-1.144, -5.143, 15.949], [-7.115, -9.527, 15.86], [-4.418, -8.543, 15.82], [-1.807, -7.727, 15.775], [-7.656, -12.103, 15.882], [-5.05, -11.163, 15.759], [-2.449, -10.324, 15.885], [-8.257, -14.656, 15.878], [-5.611, -13.758, 15.774], [-3.022, -12.897, 15.866], [-5.721, -0.286, 13.63], [-6.731, -14.892, 13.63], [-4.106, -14.032, 13.63], [-6.327, -2.864, 13.63], [-3.702, -2.005, 13.63], [-1.077, -1.146, 13.63], [-6.933, -5.441, 13.63], [-4.308, -4.582, 13.63], [-1.683, -3.723, 13.63], [-7.538, -8.019, 13.63], [-4.914, -7.159, 13.63], [-2.288, -6.3, 13.63], [-8.144, -10.596, 13.63], [-5.519, -9.737, 13.63], [-2.894, -8.878, 13.63], [-8.75, -13.173, 13.63], [-6.125, -12.314, 13.63], [-3.5, -11.455, 13.63], [-9.827, -14.319, 11.4], [-7.202, -13.46, 11.4], [-4.577, -12.601, 11.4], [-6.798, -1.432, 11.4], [-4.173, -0.573, 11.4], [-5.183, -15.178, 11.4], [-7.404, -4.009, 11.4], [-4.779, -3.15, 11.4], [-2.154, -2.291, 11.4], [-8.01, -6.587, 11.4], [-5.385, -5.728, 11.4], [-2.76, -4.868, 11.4], [-8.616, -9.164, 11.4], [-5.99, -8.305, 11.4], [-3.365, -7.446, 11.4], [-9.221, -11.742, 11.4], [-6.596, -10.882, 11.4], [-3.971, -10.023, 11.4], [-3.029, -12.887, 9.181], [-7.673, -12.028, 9.181], [-5.048, -11.169, 9.181], [0.0, 0.0, 9.181], [-8.279, -14.605, 9.181], [-5.654, -13.746, 9.181], [-0.606, -2.577, 9.181], [-5.25, -1.718, 9.181], [-2.625, -0.859, 9.181], [-1.212, -5.155, 9.181], [-5.856, -4.296, 9.181], [-3.231, -3.436, 9.181], [-1.817, -7.732, 9.181], [-6.462, -6.873, 9.181], [-3.837, -6.014, 9.181], [-2.423, -10.31, 9.181], [-7.067, -9.45, 9.181], [-4.442, -8.591, 9.181], [-3.5, -11.455, 7.0], [-8.144, -10.596, 7.0], [-5.519, -9.737, 7.0], [-4.106, -14.032, 7.0], [-8.75, -13.173, 7.0], [-6.125, -12.314, 7.0], [-1.077, -1.146, 7.0], [-5.721, -0.286, 7.0], [-6.731, -14.892, 7.0], [-1.683, -3.723, 7.0], [-6.327, -2.864, 7.0], [-3.702, -2.005, 7.0], [-2.288, -6.3, 7.0], [-6.933, -5.441, 7.0], [-4.308, -4.582, 7.0], [-2.894, -8.878, 7.0], [-7.538, -8.019, 7.0], [-4.914, -7.159, 7.0]]}, "structure_after_dft": {"cell_A": [[-7.269, 0.0, 0.0], [-3.635, -15.464, 0.0], [0.0, 0.0, 31.196]], "symbols": ["Zr", "Zr", "S", "S", "S", "S", "S", "S", "Zr", "Zr", "S", "S", "S", "S", "S", "S", "Zr", "Zr", "S", "S", "S", "S", "S", "S", "Zr", "Zr", "S", "S", "S", "S", "S", "S", "Zr", "Zr", "S", "S", "S", "S", "S", "S", "Zr", "Zr", "S", "S", "S", "S", "S", "S", "Ir", "Ir", "Ir", "Ir", "Ir", "Ir", "Ir", "Ir", "Ir", "Ir", "Ir", "Ir", "Ir", "Ir", "Ir", "Ir", "Ir", "Ir", "Ir", "Ir", "Ir", "Ir", "Ir", "Ir", "Ir", "Ir", "Ir", "Ir", "Ir", "Ir", "Ir", "Ir", "Ir", "Ir", "Ir", "Ir", "Ir", "Ir", "Ir", "Ir", "Ir", "Ir", "Ir", "Ir", "Ir", "Ir", "Ir", "Ir", "Ir", "Ir", "Ir", "Ir", "Ir", "Ir", "Ir", "Ir", "Ir", "Ir", "Ir", "Ir", "Ir", "Ir", "Ir", "Ir", "Ir", "Ir", "Ir", "Ir", "Ir", "Ir", "Ir", "Ir", "Ir", "Ir", "Ir", "Ir", "Ir", "Ir", "Ir", "Ir", "Ir", "Ir", "Ir", "Ir", "Ir", "Ir", "Ir", "Ir", "Ir", "Ir"], "positions_A": [[-15.036, -21.776, 22.514], [-13.294, -19.236, 19.518], [-15.059, -20.996, 18.177], [-13.251, -20.684, 24.067], [-15.227, -18.238, 17.881], [-13.053, -17.667, 23.836], [-15.053, -19.273, 21.415], [-13.133, -16.647, 20.419], [-14.894, -16.65, 22.295], [-12.925, -13.995, 19.391], [-14.442, -15.339, 17.824], [-13.056, -15.596, 23.832], [-14.75, -12.445, 18.212], [-13.042, -12.604, 23.932], [-14.769, -14.054, 21.33], [-12.999, -11.429, 20.538], [-11.428, -21.738, 22.528], [-9.602, -19.391, 19.479], [-11.605, -20.582, 18.192], [-9.594, -20.704, 24.068], [-11.399, -17.931, 18.188], [-9.46, -17.68, 23.837], [-11.418, -19.224, 21.386], [-9.376, -16.729, 20.415], [-11.258, -16.641, 22.238], [-9.188, -14.193, 19.381], [-11.097, -15.557, 18.169], [-9.458, -15.609, 23.832], [-10.898, -12.834, 18.155], [-9.384, -12.614, 23.936], [-11.11, -14.085, 21.286], [-9.414, -11.446, 20.546], [-11.209, -11.533, 22.411], [-9.53, -8.928, 19.739], [-11.152, -10.304, 17.658], [-9.389, -10.541, 24.005], [-11.505, -7.752, 18.373], [-9.604, -7.297, 24.115], [-11.32, -8.922, 21.637], [-9.594, -6.358, 20.671], [-7.589, -11.515, 22.389], [-5.978, -8.851, 19.925], [-7.54, -9.899, 18.235], [-5.768, -10.531, 23.988], [-7.944, -7.646, 18.185], [-5.973, -7.318, 24.08], [-7.783, -8.868, 21.675], [-5.989, -6.344, 20.667], [-5.239, -1.761, 15.836], [-2.614, -0.858, 15.843], [0.005, -0.028, 15.905], [-5.866, -4.336, 15.81], [-3.174, -3.434, 15.906], [-0.581, -2.585, 15.913], [-6.435, -6.924, 15.811], [-3.815, -5.978, 15.897], [-1.149, -5.156, 15.911], [-7.112, -9.527, 15.884], [-4.402, -8.52, 16.151], [-1.742, -7.726, 15.927], [-7.68, -12.106, 15.905], [-5.07, -11.173, 15.836], [-2.41, -10.34, 15.858], [-8.305, -14.645, 15.922], [-5.632, -13.75, 15.819], [-3.056, -12.927, 15.904], [-5.721, -0.286, 13.674], [-6.731, -14.892, 13.674], [-4.106, -14.032, 13.674], [-6.327, -2.864, 13.674], [-3.702, -2.005, 13.674], [-1.077, -1.146, 13.674], [-6.933, -5.441, 13.674], [-4.308, -4.582, 13.674], [-1.683, -3.723, 13.674], [-7.538, -8.019, 13.674], [-4.914, -7.159, 13.674], [-2.288, -6.3, 13.674], [-8.144, -10.596, 13.674], [-5.519, -9.737, 13.674], [-2.894, -8.878, 13.674], [-8.75, -13.173, 13.674], [-6.125, -12.314, 13.674], [-3.5, -11.455, 13.674], [-9.827, -14.319, 11.455], [-7.202, -13.46, 11.455], [-4.577, -12.601, 11.455], [-6.798, -1.432, 11.455], [-4.173, -0.573, 11.455], [-5.183, -15.178, 11.455], [-7.404, -4.009, 11.455], [-4.779, -3.15, 11.455], [-2.154, -2.291, 11.455], [-8.01, -6.587, 11.455], [-5.385, -5.728, 11.455], [-2.76, -4.868, 11.455], [-8.616, -9.164, 11.455], [-5.99, -8.305, 11.455], [-3.365, -7.446, 11.455], [-9.221, -11.742, 11.455], [-6.596, -10.882, 11.455], [-3.971, -10.023, 11.455], [-3.029, -12.887, 9.239], [-7.673, -12.028, 9.239], [-5.048, -11.169, 9.239], [0.0, 0.0, 9.239], [-8.279, -14.605, 9.239], [-5.654, -13.746, 9.239], [-0.606, -2.577, 9.239], [-5.25, -1.718, 9.239], [-2.625, -0.859, 9.239], [-1.212, -5.155, 9.239], [-5.856, -4.296, 9.239], [-3.231, -3.436, 9.239], [-1.817, -7.732, 9.239], [-6.462, -6.873, 9.239], [-3.837, -6.014, 9.239], [-2.423, -10.31, 9.239], [-7.067, -9.45, 9.239], [-4.442, -8.591, 9.239], [-3.5, -11.455, 7.059], [-8.144, -10.596, 7.059], [-5.519, -9.737, 7.059], [-4.106, -14.032, 7.059], [-8.75, -13.173, 7.059], [-6.125, -12.314, 7.059], [-1.077, -1.146, 7.059], [-5.721, -0.286, 7.059], [-6.731, -14.892, 7.059], [-1.683, -3.723, 7.059], [-6.327, -2.864, 7.059], [-3.702, -2.005, 7.059], [-2.288, -6.3, 7.059], [-6.933, -5.441, 7.059], [-4.308, -4.582, 7.059], [-2.894, -8.878, 7.059], [-7.538, -8.019, 7.059], [-4.914, -7.159, 7.059]]}}], "notes_on_the_results": {"notes": ["in the second cell, the atoms of the sheet's lowest plane lie from 1.77 to 2.48 Å over the contact's top plane, and the barriers are means over places that differ by up to 0.34 eV", "in the slab's own method the sheet's conduction edge lies at +0.08 eV from the Fermi level, so with 0.1 eV of smearing electrons enter that band and hold the Fermi level there; the electron barrier uses HSE06's edge with its spin–orbit shift, which lies at +0.21 eV from that one", "a bond in the sheet has changed by over 10%, so the barriers only say where the free sheet's edges would lie"]}, "run_times": ["starting structure from the learned potential PET-MAD, 2 runs (120 to 138 atoms): 138 to 192 s each on 16 vCPUs (AMD EPYC).", "r²SCAN+rVV10 relaxation in our DFT code, 3 runs (120 to 138 atoms): 1,836 to 3,089 s each on 60 vCPUs (AMD EPYC).", "r²SCAN+rVV10 single point in our DFT code, 2 runs (120 to 138 atoms): 191 to 344 s each on 60 vCPUs (AMD EPYC, Intel Xeon).", "r²SCAN+rVV10 single points on the whole and its two parts in our DFT code, 2 runs (120 to 138 atoms): 336 to 384 s each on 60 vCPUs (AMD EPYC)."]}